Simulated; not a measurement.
{"formula": "MnRh2Cu", "space_group": "P4/mmm", "property": "relaxed structure and formation energy", "method": {"name": "r²SCAN", "program": "dft", "known_error": "On magnetic metals in our tests, it missed measured formation enthalpies by 0.08 eV per atom and volumes by 2% on average. Its competing phases and elements may have used any of our builds. Put on one zero, their energies agreed within 0.13 meV per atom in nine of ten, but about one magnetic run in fifty ended in another state."}, "notes": ["A learned potential took the relaxation's first steps, and DFT finished it. No distortion of lower symmetry was looked for, except any that an order of spins or orbitals brings, so the crystal may be unstable against one.", "The hull is built from a list of measured and predicted phases of these elements, in the same method. Most of those were relaxed by a learned potential and then loosely by DFT, which in a few left the potential's cell as it was.", "In our tests the cohesive energies of 22 transition metals missed by 0.4 eV per atom on average, and a compound carries its elements' errors in proportion.", "The states at the Fermi level are averaged over about 0.1 eV.", "The formation energy is relative to antiferromagnetic δ-Mn (lower in r²SCAN than its usual form), fcc Rh and fcc Cu.", "r²SCAN can give a metal moments that are too large, or that the real one lacks, and can choose the wrong order."], "values": {"formation_energy_eV_per_atom": -0.148, "energy_above_hull_meV_per_atom": 70, "cohesive_energy_eV_per_atom": 4.65, "band_gap_eV": 0.0, "states_at_fermi_level_per_eV_per_atom": 1.06, "unenhanced_sommerfeld_coefficient_mJ_per_K2_per_mol_of_atoms": 2.5, "density_g_per_cm3": 10.23, "volume_Å3_per_atom": 13.16, "magnetic_order": "ferromagnetic", "kind_of_order_is_decided_in_this_method": true, "net_moment_μB_per_formula_unit": 4.1, "dimensions_of_bonding": 3, "is_polar": false, "nearest_neighbours_Å": {"Mn–Rh": 2.62, "Rh–Cu": 2.62}, "neighbours": {"Mn": "8 Rh at 2.62 Å and 4 Cu at 2.72 Å [cuboctahedron]", "Rh": "4 Mn at 2.62 Å, 4 Cu at 2.62 Å and 4 Rh at 2.72 Å [cuboctahedron]", "Cu": "8 Rh at 2.62 Å and 4 Mn at 2.72 Å [cuboctahedron]"}, "shortest_distances_of_other_pairs_Å": {"Mn–Mn": 3.55, "Cu–Cu": 3.55}, "lowest_mixture_of_other_formulas": [{"formula": "MnRh", "space_group": "Pm-3m", "share_of_atoms": 0.417, "formation_energy_eV_per_atom": -0.42, "structure_is_from": "the Materials Project"}, {"formula": "MnRh7", "space_group": "Fm-3m", "share_of_atoms": 0.333, "formation_energy_eV_per_atom": -0.129, "structure_is_by_analogy": true}, {"formula": "Cu", "share_of_atoms": 0.25}], "energy_above_that_mixture_meV_per_atom": 70}, "structure": {"cell": {"a": 3.849, "c": 3.553}, "sites": [["Mn", "1a", 0, 0, 0], ["Rh", "2e", 0, 0.5, 0.5], ["Cu", "1c", 0.5, 0.5, 0]], "relaxed_in": "r²SCAN", "before_relaxation": {"source": "a calculated one from the Alexandria database", "space_group": "P4/mmm", "cell": {"a": 3.867, "c": 3.587}, "sites": [["Mn", "1a", 0, 0, 0], ["Rh", "2e", 0, 0.5, 0.5], ["Cu", "1c", 0.5, 0.5, 0]]}}, "notes_on_the_results": {"notes": ["Another structure of this formula, one built by analogy with a form of VRh₂Cu, in space group Fm-3m, lies 7 meV per atom below the crystal. That structure has a formation energy of −0.156 eV per atom and 13.2 Å³ per atom, and is listed with 4 atoms in its primitive cell. On its own mesh of k-points, that structure's gap is zero in r²SCAN."]}, "run_times": {"relaxation_and_ground_state": ["The learned potential PET-OMat, first guess at the structure, which DFT may not use (4 atoms): 11 s on 4 vCPUs (AMD EPYC).", "r²SCAN single point, 10 runs (spin-polarised): from 7 s (4 atoms, 180 k-points) to 21 s (8 atoms, 432 k-points, light settings) on 4 vCPUs, summing to 2.2 min.", "r²SCAN single point, 3 runs (spin-polarised): from 19 s (8 atoms, 784 k-points) to 69 s (16 atoms, 936 k-points) on 16 vCPUs (AMD EPYC), summing to 1.8 min.", "r²SCAN relaxation (4 atoms, 686 k-points, spin-polarised, 5 steps): 16 s on 4 vCPUs (Intel Xeon).", "r²SCAN relaxation, 4 runs (spin-polarised): from 17 s (8 atoms, 360 k-points, 6 steps) to 35 s (16 atoms, 180 k-points, 5 steps) on 16 vCPUs (AMD EPYC), summing to 89 s.", "r²SCAN single point with band energies (4 atoms, 3,744 k-points, bands at 356 k-points, spin-polarised): 15 s on 16 vCPUs (AMD EPYC).", "Together these used 67 vCPU-minutes."]}}